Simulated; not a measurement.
{"formula": "CsLiCrO4", "space_group": "P2_1/c", "property": "refractive index and optical absorption", "method": {"name": "r²SCAN by independent particles, moved to HSE06's gap, without excitons, local fields, phonons or spin–orbit coupling", "program": "dft", "known_error": "In our tests on 54 crystals with direct gaps over 1.2 eV, it missed the refractive index measured below the gap by 3% on average, while Abbe numbers were about a quarter too high, and absorption near the edge was often only half the measured."}, "notes": ["The chromate ion also absorbs light below this gap, by an excitation within the ion, so the gap is no edge of absorption. The onsets and the Abbe number are then too high, and the index too low.", "The onsets share the error of HSE06's gap. We have no test on chromates, and in our tests on 35 oxides of other early transition metals with wide gaps, HSE06 lay 1.0 eV above the measured edge of absorption on average.", "Coordinates of k are in the reciprocal axes of the conventional cell.", "The remaining notes are on the crystal's structure and ground state.", "In a chromate or an alkali metal's vanadate, the gap in r²SCAN can be too wide, as four were by 15 to 23% in our tests."], "values": {"refractive_index_at_long_wavelengths": 1.83, "electronic_permittivity": 3.36, "refractive_index_at_589_nm": 1.89, "refractive_index_at_589_nm_by_polarisation": {"nearly perpendicular to the bc plane": 1.88, "at 4° from c": 1.89, "along b": 1.9}, "birefringence_at_long_wavelengths": 0.014, "birefringence_at_589_nm": 0.017, "abbe_number": 20, "onset_of_direct_absorption_at_1_per_μm_eV": 4.58, "onset_above_band_gap_eV": 0.07, "onset_of_direct_absorption_at_10_per_μm_eV": 4.64, "direct_absorption_at_589_nm_per_μm": 0, "efficiency_of_an_ideal_solar_cell_0.5_μm_thick_by_direct_absorption_percent": 0.0}, "structure": {"cell": {"a": 5.593, "b": 9.068, "c": 11.186, "beta": 120.21}, "sites": [["Cs", "4e", 0.0466, -0.0015, 0.274], ["Li", "4e", 0.3518, 0.1865, 0.0909], ["Cr", "4e", 0.3153, 0.7062, 0.5722], ["O", "4e", 0.0058, 0.7438, 0.949], ["O", "4e", 0.3334, 0.5264, 0.5793], ["O", "4e", 0.3699, 0.7293, 0.221], ["O", "4e", 0.4531, 0.2286, 0.4632]], "relaxed_in": "r²SCAN", "starting_structure": "a calculated one from the Materials Project"}, "ground_state": {"method": "r²SCAN", "program": "dft", "energy_above_hull_meV_per_atom": 0, "magnetic_order": "none"}, "notes_on_the_results": {"notes": ["Every transition is moved up by 1.17 eV, which makes the least direct gap 4.54 eV, as in HSE06. The band gap in HSE06 is 4.51 eV, and without phonons nothing is absorbed between the two.", "The transition across r²SCAN's least direct gap, at a point near k = (0.24, 0, −0.06), is forbidden or nearly so: its Kane energy 2|p|²/m is under 0.01 eV. The first transition at that point whose mean Kane energy is 1 eV or more lies 0.28 eV higher. But absorption is strong just above that gap, so the transition across the least direct gap doesn't describe the edge.", "The polarisations' onsets lie close together: their spread, from where one reaches 1 per μm to where all do, is 0.04 eV.", "Up to 12 eV, the mean ε₂, smoothed, has 5 peaks, of which the lowest in energy and the most prominent are 7.7 at 4.9 eV, 4.6 at 6.6 eV, 4.4 at 7.9 eV and 5.7 at 8.6 eV."]}, "run_times": {"this_property": ["HSE06 single point with band energies (28 atoms, 12 k-points, bands at 8 k-points): 48 s on 16 vCPUs (AMD EPYC).", "r²SCAN single point with independent-particle optics, 2 runs (28 atoms, 45 k-points): 18 s (1 k-point for the optics, 68 empty bands) and 3.8 min (118 empty bands) on 16 vCPUs (AMD EPYC).", "Together these used 78 vCPU-minutes."]}}